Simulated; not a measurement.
{"formula": "CdZnF4", "space_group": "I4_1/a", "property": "orbital make-up of the electronic states", "method": {"name": "r²SCAN, with Löwdin's projections of the states", "program": "our DFT code", "known_error": "In our tests on 61 crystals, our DFT code and VASP agreed within 0.05 eV on a centre and 1 point on a share nine times in ten, but another choice of orbitals often changes a share by 10 to 60% of itself, and typically moves a centre by 0.1 eV, or by 0.3 for an early metal's d and 0.7 for a metal's p."}, "notes": ["Our DFT code projects the states on free atoms' orbitals, made orthogonal by Löwdin's method, and our own script averages over energy, so counts and shares are approximate.", "A shell's centre is the mean energy of the middle 80% of its filled states, over all its element's atoms, and its marks are the means around their 10% and 90% points. Its count includes its share of the bonds, so a formally empty shell has one too.", "What a shell has below the lowest energy that is counted, as in the 2s bands of N, O and F, is left out, so its count can be short.", "In our tests against measurement (in arXiv:1505.05245 and arXiv:2007.11150), r²SCAN put the d states of Zn and Cd 1.6 to 3.2 eV too high.", "Energies are from the valence-band top, and states are counted down to −12 eV, or −17 for Cd 4d and Zn 3d. A shell may have gaps between its marks, so its centre is a mean and needn't be a level. Weight in a distant band can pull a mark far out, and the centre too.", "The shares of the highest filled and the lowest empty state are means over any states that are degenerate with them. Those within 0.3 eV can differ, since a flatter band nearby can outweigh that state.", "The remaining notes are on the crystal's structure and ground state.", "The gap of a halide in r²SCAN is typically 25 to 35% too narrow, by our tests."], "caution": "Some of these results are doubtful; see the notes after them.", "values": {"filled_shells": {"Cd 4d": {"electrons_per_atom": 10.0, "centre_eV": -4.57, "lower_mark_eV": -5.3, "upper_mark_eV": -2.2}, "Zn 3d": {"electrons_per_atom": 10.0, "centre_eV": -2.45, "lower_mark_eV": -3.9, "upper_mark_eV": -0.4}, "F 2p": {"electrons_per_atom": 5.8, "centre_eV": -1.9, "lower_mark_eV": -4.4, "upper_mark_eV": -0.3}}, "shares_within_0.3_eV_of_the_valence_band_top_percent": {"F 2p": 67, "Zn 3d": 28, "Cd 4d": 5, "the rest": 1}, "shares_within_0.3_eV_of_the_conduction_band_bottom_percent": {"F 2p": 3, "the rest": 97}, "shares_of_the_highest_filled_state_percent": {"F 2p": 63, "Zn 3d": 32, "Cd 4d": 4, "the rest": 1}, "shares_of_the_lowest_empty_state_percent": {"the rest": 100}}, "structure": {"origin_choice": 2, "cell": {"a": 5.221, "c": 10.872}, "sites": [["Cd", "4a", 0, 0.25, 0.125], ["Zn", "4b", 0, 0.25, 0.625], ["F", "16f", 0.1871, 0.0066, 0.2838]], "relaxed_in": "r²SCAN", "starting_structure": "a calculated one, made by putting other elements into a structure from the Materials Project or the Crystallography Open Database and relaxing it with the learned potential PET-OMat"}, "ground_state": {"method": "r²SCAN", "program": "our DFT code", "energy_above_hull_meV_per_atom": 22, "magnetic_order": "none"}, "notes_on_the_results": {"notes": ["The rest of the states lies in shells that aren't named, such as most elements' outer s, or in no orbital, as between the atoms. At the conduction-band bottom it is so large that the named shells are a poor description. Most metals' empty p shells aren't projected on, so their neighbours' counts and shares take in part of that weight."]}, "run_times": {"this_property": ["Our DFT code, r²SCAN single point with density of states (12 atoms, 6×6×6 k-mesh, 12×12×12 k-mesh for the density of states): 17 s on 16 vCPUs (Intel Xeon)."]}}